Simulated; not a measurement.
{"formula": "CsCl", "space_group": "Pm-3m", "property": "surface energy and band edges", "of": {"face": "(3 2 1)", "termination": "CsCl, with CsCl at 1.09 Å beneath it as cut"}, "method": {"name": "r²SCAN+rVV10 on a slab, with HSE06 for the band edges that are marked so", "program": "dft", "known_error": "In our tests on ten faces, ionisation energies were on average 0.4 eV off in HSE06 and 0.8 in r²SCAN, and up to 1.1 and 1.7 too low (MgO), and seven faces' affinities 0.3 and 0.4 eV off on average, and up to 0.9 and 1.2; the surface energy is untested."}, "notes": ["The band edges are the crystal's own, and leave out the face's states in the gap.", "The cut breaks 19.2 Cs–Cl (3.54 Å) bonds per nm², for the two new faces together.", "The slab is bare and stoichiometric. A learned potential (PET-OMat) chose its cut and starting positions, from which r²SCAN+rVV10 relaxed it, with its middle held. A reconstruction may have been missed.", "The remaining notes are on the crystal's structure and ground state.", "The gap of a halide in r²SCAN+rVV10 is typically 25 to 35% too narrow, by our tests."], "structure": {"cell": {"a": 4.085}, "sites": [["Cs", "1a", 0, 0, 0], ["Cl", "1b", 0.5, 0.5, 0.5]], "relaxed_in": "r²SCAN+rVV10", "starting_structure": "a measured one from the Crystallography Open Database", "slab": {"atoms": 38, "thickness_A": 20.7, "surface_cell": {"a": 7.08, "b": 9.13, "gamma": 75.0}}}, "values": {"surface_energy_J_per_m2": 0.29, "ionisation_energy_eV": 6.08, "electron_affinity_eV": 0.27, "ionisation_energy_hse06_eV": 6.64, "electron_affinity_hse06_eV": -0.01, "filled_surface_states_above_valence_top_eV": 0.21, "tensile_surface_stress_averaged_over_directions_N_per_m": 0.2, "outer_atoms_move_out_from_slab_middle_A": {"Cs": -0.01, "Cl": -0.01}}, "measured": ["Measured on CsCl (Pm-3m): ionisation energy 7.71 eV (photoelectric threshold)."], "ground_state": {"method": "r²SCAN+rVV10", "program": "dft", "energy_above_hull_meV_per_atom": 0, "magnetic_order": "none"}, "notes_on_the_results": {"notes": ["Another cut of this face gives 0.29 J/m²."]}, "run_times": {"this_property": ["The learned potential PET-OMat, first guess at the structure, which DFT may not use (2 atoms): 6 s on 4 vCPUs (AMD EPYC).", "The learned potential PET-OMat, screening and relaxations of candidate slabs, 3 runs (at most 128 atoms): from 20 s (1 face) to 71 s (8 faces) on 16 vCPUs (AMD EPYC), summing to 2.0 min.", "r²SCAN+rVV10 relaxation in a fixed cell, 9 runs (cell with vacuum): from 13 s (14 atoms, 12 k-points, 2 steps) to 63 s (76 atoms, 3 k-points, 3 steps) on 16 vCPUs (Intel Xeon), summing to 4.7 min.", "r²SCAN+rVV10 relaxation in a fixed cell (10 atoms, 12 k-points, cell with vacuum, 4 steps): 15 s on 4 vCPUs (Intel Xeon).", "r²SCAN+rVV10 single point, 10 runs (cell with vacuum): from 14 s (36 atoms, 4 k-points) to 94 s (76 atoms, 6 k-points) on 16 vCPUs (Intel Xeon), summing to 5.5 min.", "r²SCAN+rVV10 single point, 10 runs: from 6 s (2 atoms, 180 k-points) to 44 s (18 atoms, 12 k-points, cell with vacuum) on 4 vCPUs (Intel Xeon), summing to 3.0 min.", "r²SCAN+rVV10 single point with band energies, 5 runs (cell with vacuum): from 20 s (14 atoms, 20 k-points, bands at 33 k-points) to 4.0 min (76 atoms, 6 k-points, bands at 17 k-points) on 16 vCPUs (Intel Xeon), summing to 7.1 min.", "r²SCAN+rVV10 single point with band energies (2 atoms, 5×5×5 k-mesh, bands at 1 k-point): 3 s on 4 vCPUs (Intel Xeon).", "HSE06 single point with band energies (2 atoms, 5×5×5 k-mesh, bands at 3 k-points): 7 s on 16 vCPUs (Intel Xeon).", "HSE06 single point, 5 runs (cell with vacuum): from 14 s (10 atoms, 9 k-points) to 1.7 min (36 atoms, 4 k-points) on 16 vCPUs (Intel Xeon), summing to 4.9 min.", "Together these used 6.7 vCPU-hours.", "These runs were for 5 cuts of its faces together."]}}